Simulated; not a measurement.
{"formula": "InN", "space_group": "P6_3mc", "property": "the optical frequencies, with the atoms that move in each", "method": {"name": "lattice dynamics at Γ, starting from the crystal as relaxed in vdW-DF-cx", "program": "VASP 6.6.1", "run_in": "vdW-DF-cx", "as_run": ["VASP calculated the vibrations at Γ from displacements in vdW-DF-cx, for the relaxed crystal."], "in_general": "The harmonic frequencies at the zone centre of the primitive cell are calculated in the ground state's own method and magnetic order, for a metal or an insulator. They leave out the longitudinal shift, anharmonicity and the rest of the zone, so they can't show that a crystal is stable. Against 15 or more crystals' measurements, r²SCAN's and HSE06's highest frequency was typically 2 or 3% off, more if soft. Our DFT code gives the force constants, or VASP the forces on displaced atoms, from which our own scripts take them. The scripts impose the crystal's symmetry and the acoustic sum rule, and find the modes."}, "notes": ["VASP calculated the vibrations at Γ from displacements in vdW-DF-cx, for the relaxed crystal."], "structure": {"cell": {"a": 3.544, "c": 5.73}, "sites": [["In", "2b", "1/3", "2/3", 0], ["N", "2b", "1/3", "2/3", 0.3786]], "relaxed_in": "vdW-DF-cx", "starting_structure": "a measured one from the Crystallography Open Database"}, "values": {"lowest_optical_vibration_at_Γ_in_cm⁻¹": 81, "highest_vibration_at_Γ_without_the_longitudinal_shift_in_cm⁻¹": 558}, "notes_on_the_results": {"notes": ["Optical vibrations at Γ in cm⁻¹, each with the element that has the largest share of its kinetic energy: 81 (×2, 92% In), 218 (99% In), 439 (89% N), 463 (×2, 89% N), 476 (×2, 92% N), 558 (99% N).", "Each element's frequency in cm⁻¹, if one of its atoms moved in every primitive cell, all in step, with the other atoms held, as a root mean square over sites and directions: In 167 and N 462. That leaves out the forces between an atom and its own copies, the nearest 3.5 Å away, so an atom that moved alone could be far faster. The root mean square of all the frequencies at Γ, with the three acoustic ones as zero, is 347 cm⁻¹."]}, "run_times": {"this_calculation": ["VASP, vdW-DF-cx forces in one displaced cell for Γ phonons, 4 runs (4 atoms, 4,332 k-points): 3.5 to 6.3 min each on 16 vCPUs (AMD EPYC), summing to 20 min."]}}